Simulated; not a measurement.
{"step": "HI* + F* → HF* + I*", "face": "Ru(0001)", "about": "Part of a network of reactions for the thermal atomic layer deposition of Ru on itself. The slab was cut from the crystal at rev-vdW-DF2's lattice (a = 2.711, c = 4.276 Å), and is 6.4 Å thick, with its lowest 50% of atoms held. In rev-vdW-DF2's tests of this slab with Cl, CO and an adatom, a finer k-mesh than the energies' moved an energy of adsorption by up to 0.01 eV (0.5%), a wider cell (where the site was the same) by 0.01 eV (0.6%), and more held layers by 0.07 eV (3.3%), where the percentages are of those energies' mean size.", "method": "Plane-wave PAW DFT in our DFT code. rev-vdW-DF2 made the structures and vibrations, from starts that learned potentials proposed, and r²SCAN+rVV10, optB88-vdW and RPBE are single points on those structures. optB88-vdW is close kin to rev-vdW-DF2, so their agreement shows little, and RPBE has no dispersion, so it binds large fragments too weakly. A star marks what is adsorbed. Each fragment is alone in its cell on a clean face, where a film that grows is crowded and rough. Energies are electronic, with no zero-point energy unless they say so. The slab is Ru64, with its lowest 32 atoms held, in a cell of 1.02 nm² by 22.5 Å, with a dipole correction. Its k-mesh is 2×2 shifted for structures and 3×3 shifted for energies, which are extrapolated from a Gaussian smearing of 0.2 eV. Each energy had a search for lower electronic states. rev-vdW-DF2's also tested for a magnet, and the other methods have spin only where it found one. Wavenumbers are with the slab held still, so by the reduced mass the stretch of a bond to one of its atoms is too low, by up to about half where that atom is much the lighter. Reactants and products are each at their lowest found, and apart, from runs that aren't among those timed here. Atoms count as bonded within 1.22 times the sum of their covalent radii plus 0.1 Å, and hollows of different stacking aren't told apart.", "search": "The learned potential PET-MAD began 18 scans and 40 guesses with the bonds half made, and refined the lowest, which it also tried at 24 other places. Another learned potential climbed from 32 copies of the lowest tops. DFT tried 2 of the lowest paths, and a lower one may exist. Moves between sites and conformers are taken to be faster than the step. One calculator jumped between all these structures, which is the likely cause of any warning on its trajectory's energy.", "known_errors": ["Against 15 barriers of small molecules on Ru, Rh, Ir and NiAl, derived from measurements (three are those of functionals that match molecular beams, one of them RPBE), the mean absolute error was 0.41 eV (46% of the mean size) in rev-vdW-DF2, 0.50 (55%) in r²SCAN+rVV10, 0.35 (39%) in optB88-vdW and 0.16 (18%) in RPBE. On average rev-vdW-DF2 put the 7 from the gas 0.56 eV (77%) too low, the 5 splittings on the surface 0.29 eV (31%) too low and the 3 recombinations 0.28 eV (22%) too high. In rev-vdW-DF2, 29 differences between them of over 0.2 eV (0.87 on average) were 58% off, and 86% had the right sign. So rev-vdW-DF2 missed our pass mark (0.2 eV and 25%, with differences under 50% off and 85% right in sign). RPBE met it. Trends between faces are barely tested. No measured case had a halogen, a precursor or a large ligand, or was on Mo or a silicide.", "A random 162 steps were searched again on PET-MAD alone, about three times as hard and from another seed. In rev-vdW-DF2 its top was over 0.1 eV lower (about 14% of a typical barrier) in 24, and that much higher in 11. Only 10 of the lower ones were converged saddles that lead to the products, and those were at most 0.5 eV lower.", "As a test of the program alone, VASP made r²SCAN+rVV10 single points on the same structures for 1099 steps of smaller fragments without spin. Its barriers differed from our DFT code's by a mean 0.004 eV (0.6% of their mean size), and by at most 0.03."], "outcome": "The top is a saddle that was converged on DFT's forces, with a negative curvature along its mode. DFT relaxations from its two sides gave the structures before and after it. Those could stop at 0.05 eV/Å, so either may be a shelf and no true minimum.", "top_above_the_reactants_eV": {"rev-vdW-DF2": -0.18, "r²SCAN+rVV10": -0.2, "optB88-vdW": -0.14, "RPBE": -0.08, "range": "0.12 eV, 80% of their mean size (0.06 eV without RPBE)"}, "reaction_energy_eV": {"rev-vdW-DF2": -1.63, "r²SCAN+rVV10": -1.69, "optB88-vdW": -1.54, "RPBE": -1.67, "range": "0.15 eV, 9% of their mean size (0.15 eV without RPBE)", "signs": "agree"}, "rates": {"about": "By transition-state theory, at kT/h over the highest in free energy of the top and the two sides, with no tunnelling, diffusion or count of equivalent paths. Where two fragments meet, a constant is per site, and is to be multiplied by both coverages. The adsorbate's atoms vibrate harmonically on a rigid slab, with imaginary modes and those under 50 cm⁻¹ raised to that, which understates the entropy of what is loosely bound.", "°C": [200, 300, 400], "forward": {"rev-vdW-DF2_zero_point_change_to_the_top_eV": 0.0, "rev-vdW-DF2_prefactor_over_the_top_at_300_°C_per_s": "1.9e+12", "log10_rate_constant_per_s": {"rev-vdW-DF2": [13.0, 13.1, 13.1], "r²SCAN+rVV10": [13.0, 13.1, 13.1], "optB88-vdW": [13.0, 13.1, 13.1], "RPBE": [13.0, 13.0, 12.9], "range": [0.0, 0.1, 0.2], "range_without_RPBE": [0.0, 0.0, 0.0]}}, "backward": {"rev-vdW-DF2_zero_point_change_to_the_top_eV": -0.08, "rev-vdW-DF2_prefactor_over_the_top_at_300_°C_per_s": "1.0e+12", "log10_rate_constant_per_s": {"rev-vdW-DF2": [-3.7, -0.7, 1.3], "r²SCAN+rVV10": [-4.4, -1.3, 0.8], "optB88-vdW": [-2.7, 0.1, 2.0], "RPBE": [-4.1, -1.2, 0.8], "range": [1.7, 1.4, 1.2], "range_without_RPBE": [1.7, 1.4, 1.2]}}}, "in_rev-vdW-DF2": {"apart": {"HI*": "I to 1 Ru", "F*": "F to 3 Ru", "HF*": "no bond to the slab", "I*": "I to 3 Ru"}, "along_the_path": {"before": {"eV_against_the_top_on_the_structures_mesh": 0.0, "parting_I1–H2_Å": 1.7, "forming_H2–F3_Å": 2.65, "bonded": "I to 2 Ru; F to 3 Ru"}, "top": {"eV_against_the_top_on_the_structures_mesh": 0.0, "parting_I1–H2_Å": 1.7, "forming_H2–F3_Å": 2.31, "bonded": "I to 2 Ru; F to 1 Ru"}, "after": {"eV_against_the_top_on_the_structures_mesh": -1.37, "parting_I1–H2_Å": 2.54, "forming_H2–F3_Å": 0.95, "bonded": "I to 3 Ru"}}, "at_the_top": {"bonds_to_the_slab_Å": {"I1–Ru(s)": [2.73, 2.73], "F3–Ru(s)": [2.13]}, "own_bonds_Å": {"I1–H2": 1.7}, "bader_charge_e": -0.48, "bader_charges_e": {"I1": 0.21, "H2": -0.02, "F3": -0.67}, "work_function_eV": {"clean": 5.3, "with_it": 4.71}, "d_band_centre_of_the_bonded_atoms_when_clean_eV": -1.46, "largest_move_of_a_slab_atom_Å": 0.07, "wavenumbers_cm-1": "47i 43 49 59 105 340 380 447 1769", "structure_Å": "I1 0.00 0.00 2.40; H2 1.40 -0.81 2.90; F3 3.12 -1.83 1.75; Ru(s) 0.71 1.18 0.03; Ru(s) -0.66 -1.20 0.03; Ru(s) 2.09 -1.21 -0.03"}}, "notes": ["In rev-vdW-DF2, r²SCAN+rVV10, optB88-vdW, RPBE the top lies below the reactants or the products, so the barrier is only the rise to the higher of those."], "notes_on_the_results": {"doubts": ["The minimum just before the top, with the reactants side by side, lies 0.19 eV below them apart, so the barrier from there is that much higher."]}, "run_times": ["a search for a fragment's poses with the learned potential PET-MAD (66 atoms): 152 s on 16 vCPUs (AMD EPYC).", "a search for a step's saddles with the learned potential PET-MAD (67 atoms): 1,589 s on 16 vCPUs (AMD EPYC).", "rev-vdW-DF2 search for a saddle and its ends in our DFT code, with the learned potential PET-MAD choosing the steps (67 atoms): 699 s on 16 vCPUs (AMD EPYC).", "rev-vdW-DF2 relaxation of a slab in our DFT code (64 atoms): 29 s on 16 vCPUs (AMD EPYC).", "rev-vdW-DF2 single point on a slab in our DFT code, with a search for lower electronic states, 3 runs (64 to 67 atoms): 16 to 395 s each on 16 vCPUs (AMD EPYC).", "r²SCAN+rVV10 single point on a slab in our DFT code, with a search for lower electronic states, 2 runs (64 to 67 atoms): 130 to 207 s each on 16 vCPUs (AMD EPYC).", "optB88-vdW single point on a slab in our DFT code, with a search for lower electronic states, 2 runs (64 to 67 atoms): 32 to 69 s each on 16 vCPUs (AMD EPYC).", "RPBE single point on a slab in our DFT code, with a search for lower electronic states, 2 runs (64 to 67 atoms): 24 to 66 s each on 16 vCPUs (AMD EPYC).", "searches for saddles and their ends with a learned potential, and not DFT (67 atoms): 28 s on one shared H100.", "rev-vdW-DF2 force constants of an adsorbate by finite differences in our DFT code (67 atoms): 267 s on 16 vCPUs (AMD EPYC)."]}